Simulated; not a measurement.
{"formula": "BiPdIrO6", "space_group": "P4_2nm", "property": "plasma frequency and Fermi velocity", "method": {"name": "r²SCAN", "program": "The DFT code and BoltzTraP2 26.3.1", "known_error": "In our tests on 28 metals, its plasma frequencies missed the measured ones by 13% in the median and were mostly too high, most of all in the magnets Fe and FeSn, at 1.7 and 2.6 times the measured."}, "notes": ["BoltzTraP2 interpolated the bands from 243 irreducible k-points. The sums over the Fermi surface are at 300 K, without spin–orbit coupling. The plasma frequency is Drude's, unscreened. All electrons are taken to have one mean free path λ, which isn't calculated. Correlations that make electrons heavier are left out.", "These are the figures of the magnetic order that is given, and can change much with that order.", "The remaining notes are on the crystal's structure and ground state.", "Without a U, r²SCAN can turn an insulating oxide or halide with moments into a metal.", "The magnetic orders were compared without spin–orbit coupling, which is strong on Ir, and can change which is lowest.", "r²SCAN can give a metal moments that are too large, or that the real one lacks, and can choose the wrong order."], "caution": "The crystal's structure or ground state is in some doubt; see the notes after the results.", "values": {"plasma_frequency_eV": 2.0, "rms_fermi_velocity_1e5_m_per_s": 2.68, "resistivity_times_mean_free_path_1e-16_ohm_m2": 38.7, "lowest_plasma_frequency_eV": 0.86, "highest_plasma_frequency_eV": 2.38, "resistivity_times_mean_free_path_along_best_axis_1e-16_ohm_m2": 28.1, "resistivity_times_mean_free_path_along_worst_axis_1e-16_ohm_m2": 157, "spin_polarisation_of_current_percent": -2}, "structure": {"cell": {"a": 4.72, "c": 9.807}, "sites": [["Bi", "2a", 0, 0, 0], ["Pd", "2a", 0, 0, 0.3314], ["Ir", "2a", 0, 0, 0.6694], ["O", "4c", 0.1773, 0.1773, 0.5035], ["O", "4c", 0.1948, 0.1948, 0.8233], ["O", "4c", 0.2103, 0.2103, 0.1736]], "relaxed_in": "r²SCAN", "starting_structure": "a calculated one from the Alexandria database"}, "ground_state": {"method": "r²SCAN", "program": "dft", "energy_above_hull_meV_per_atom": 94, "magnetic_order": "ferromagnetic", "kind_of_order_is_decided_in_this_method": false}, "notes_on_the_results": {"notes": ["The plasma frequency is 2.38 eV in the ab plane and 0.86 along c, with a root mean square of 2.00.", "The resistivity times λ is 28.1 × 10⁻¹⁶ Ω m² in the ab plane and 157 along c, with a harmonic mean of 38.7.", "The mean plasma frequency is 1.40 eV for the majority spin and 1.43 eV for the minority spin, which add in squares. In these sums the two spins have 0.11 and 0.15 states per eV and atom, with root-mean-square velocities of 2.82 and 2.56 × 10⁵ m/s. With one relaxation time, the current's spin polarisation is 2%, in favour of the minority spin.", "The remaining notes are on the crystal's structure and ground state.", "The magnetic order is undecided, since the lowest states are too close to rank with confidence."]}, "run_times": {"this_property": ["r²SCAN single point with band energies, 5 runs (18 atoms, 512 k-points, spin-polarised): from 51 s (bands at 105 k-points) to 3.4 min (bands at 320 k-points) on 16 vCPUs (Intel Xeon), summing to 9.1 min.", "BoltzTraP2, band interpolation and Boltzmann transport, 3 runs (18 atoms, 11 bands): from 3 s (50 irreducible k-points) to 5 s (243 irreducible k-points) on 4 vCPUs (AMD EPYC), summing to 11 s.", "Together these used 2.4 vCPU-hours."]}}